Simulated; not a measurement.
{"conductor": "CuAl2 (θ phase)", "grain_boundary": "asymmetric 28° boundary (-5 5 -6)/(-1 1 -4)", "series": ["Asymmetric high-angle grain boundaries in CuAl2 (θ phase)"], "method_of_the_energies": "Plane-wave PAW DFT in our DFT code, at 0 K, without vibrations or spin–orbit coupling. The periodic cell has 324 atoms, and two boundaries about 16 Å apart, which an inversion makes alike. r²SCAN relaxed its atoms (to 0.015 eV/Å, on a coarser mesh, and without the program's test for saddles) and its third vector. The energies are single points on a mesh of 64 k-points in the whole zone, in 2 layers along the normal, with a Gaussian smearing of 0.15 eV extrapolated to none, and with the search for lower electronic states on. Those in PBEsol and RPBE are on r²SCAN's structures, scaled evenly to each method's own bulk volume. The plane waves fade out smoothly around 450 eV in r²SCAN, 450 eV in PBEsol and 450 eV in RPBE. The boundary's energy is the excess over the perfect crystal, strained as each grain is, on the same k-points in the plane, so that much of their error cancels.", "method_of_the_resistance": "Landauer transmission at zero bias between two semi-infinite perfect crystals, from plane-wave PAW DFT in our DFT code, in r²SCAN, PBEsol and LAK (the meta-GGA of Lebeda, Aschebrock and Kümmel), all on one structure. The junction's potential comes from a slab of 475 atoms, with about 15 Å or more of each crystal, k-points that span 38 Å or more, a Gaussian smearing of 0.1 eV and no search for lower electronic states. Each crystal's potential comes from a bulk run of its own. The plane waves fade out smoothly around 450 eV in r²SCAN, 360 eV in PBEsol and 570 eV in LAK. The conductance per area, G, is averaged over the electrons' energies at 300 K, with the atoms at rest, and is summed over 38 inequivalent k-points in r²SCAN, on a fixed mesh of 12×6. With G₁ and G₂ the perfect crystals' ballistic conductances, the specific resistance is 1/G − (1/G₁ + 1/G₂)/2, a formula that takes the arriving electrons' directions to be randomised. 1 fΩ m² is 10⁻¹⁵ Ω m². The junction is one boundary of the periodic cell, cut midway to the next on each side, and not relaxed again. The program's second, refined self-consistent run was left out.", "structure_found_by": "Learned potentials only proposed the structures. 4 independent searches, and one more from their best, made 10,186 trials on the learned NEP89 and PET-MAD-XS, many with annealing, that varied the grains' slide and the boundary's number of atoms, and exchanged unlike atoms, at the crystal's own composition. The learned PET-MAD ranked the best, and another learned potential annealed the lowest again. r²SCAN relaxed 14 candidates, and this is the lowest that ended soundly, as the relaxation's mesh ranked them. No larger repeat was tried, and the search kept the boundary to a layer about 10 Å thick.", "tests": "These tests began from our usual meshes, which have a single layer of k-points along the normal. We tested one randomly drawn high-angle boundary in each of nine conductors, in r²SCAN. Grains about 1.7 times as thick changed the energy by at most 3%. Outside MoSi2, they changed the resistance by 4% in Cu and by under 2% in the rest. In six, 18 Å of each crystal in place of 11, and a finer sum over k-points, each changed the resistance by under 1%. MoSi2's changed by 7% with a longer slab and by 2% with a finer sum. Searches twice as long, from other seeds, changed the energy by at most 1.9% for eight boundaries in elemental metals and eight in compounds, but two of their resistances by 5 and 9%. For one boundary each in CoAl, RhAl, IrAl, NiSi and NiSi2, 22 Å of each crystal in place of 15 changed the resistance by at most 0.4%, though a crystal's potential had strayed by up to 0.5 eV. On 15 ordered grain boundaries in 11 conductors, 25 Å of each crystal in the slab changed the resistance by at most 0.5%. As a second code, SIESTA with TBtrans repeated 21 of our smaller general boundaries and faults in PBEsol, on the same structures and by the same formula. Of those, 9 had guests, and all were drawn at random. Our DFT code's whole resistance differed from SIESTA's by a median 0.9%, and by at most 19%.", "lab_check": "We found no usable measurement of the resistance of a boundary or fault in such a compound. On elemental metals' clean boundaries this method missed its lab check, as in earlier studies, since real polycrystals resisted up to several times as much. These energies haven't been compared with measurements.", "geometry": {"chosen": "At random, from the boundaries with unlike planes on the two sides that fit a small periodic cell, are turned by over 15° and lie over 10° from a symmetric one. It stands for a general boundary, but isn't a draw from a real film's.", "lower grain": {"plane": "(-5 5 -6)", "along_x": "[-1 -1 0]"}, "upper grain": {"plane": "(-1 1 -4)", "along_x": "[-1 -1 0]"}, "disorientation_deg": 28, "that_smallest_equivalent_rotation's_axis_from_the_boundary's_normal_deg": 90, "largest_strain_of_either_grain_in_the_plane_percent": 0.42, "r²SCAN_lattice_constants_A": [6.001, 6.001, 4.8]}, "doubts": ["Some of these results are doubtful; see the notes after them."], "energy_J_m2": {"r²SCAN": 0.33, "PBEsol": 0.36, "RPBE": 0.29}, "resistance": {"r²SCAN": {"specific_resistance_fOhm_m2": 1.21, "conductance_per_fOhm_m2": 0.4565, "perfect_crystal's_ballistic_conductance_per_fOhm_m2": {"lower grain": 0.984, "upper grain": 1.06}, "percent_of_channels_reflected": {"lower grain": 53.6, "upper grain": 57.1}, "percent_that_must_reflect_for_want_of_a_channel_at_the_same_wavevector_of_this_cell": {"lower grain": 2.0, "upper grain": 9.0}, "change_in_the_resistance_on_every_other_k_point_percent": 2.4}, "PBEsol": {"specific_resistance_fOhm_m2": 1.16, "conductance_per_fOhm_m2": 0.4758, "perfect_crystal's_ballistic_conductance_per_fOhm_m2": {"lower grain": 1.02, "upper grain": 1.11}, "percent_of_channels_reflected": {"lower grain": 53.3, "upper grain": 57.2}, "percent_that_must_reflect_for_want_of_a_channel_at_the_same_wavevector_of_this_cell": {"lower grain": 1.0, "upper grain": 9.0}, "change_in_the_resistance_on_every_other_k_point_percent": 2.2}, "LAK": {"specific_resistance_fOhm_m2": 1.27, "conductance_per_fOhm_m2": 0.4411, "perfect_crystal's_ballistic_conductance_per_fOhm_m2": {"lower grain": 0.962, "upper grain": 1.04}, "percent_of_channels_reflected": {"lower grain": 54.1, "upper grain": 57.6}, "percent_that_must_reflect_for_want_of_a_channel_at_the_same_wavevector_of_this_cell": {"lower grain": 2.0, "upper grain": 9.0}, "change_in_the_resistance_on_every_other_k_point_percent": 2.8}}, "its_range_across_methods_as_percent_of_their_mean": 8.7, "resistivity_that_one_such_boundary_across_a_line_every_10_nm_would_add_uOhm_cm": {"r²SCAN": 12.1, "PBEsol": 11.6, "LAK": 12.7}, "resistance_over_that_of_a_wall_that_scatters_every_electron_at_random": {"r²SCAN": 1.2, "PBEsol": 1.2, "LAK": 1.3}, "copper_by_the_same_methods": {"of": "the mean of six asymmetric high-angle grain boundaries", "specific_resistance_fOhm_m2": {"r²SCAN": 0.185, "PBEsol": 0.184, "LAK": 0.19}, "this_one's_over_that": {"r²SCAN": 6.5, "PBEsol": 6.3, "LAK": 6.7}}, "another_form_of_this_boundary": {"about": "In r²SCAN, the next form, as the relaxation's mesh ranked them.", "energy_J_m2": 0.33, "specific_resistance_fOhm_m2": 1.22}, "the_boundary": {"about": "In r²SCAN, against the perfect crystal with as many atoms. An atom is disturbed if its dozen or so nearest neighbours lie, as a root mean square, over 0.24 Å from their places on either side, where one of the wrong element counts as missing.", "repeat's_area_A2": 149.1, "excess_volume_A3_per_A2": 0.04, "disturbed_atoms_per_nm2": 43.6, "thickness_of_their_layer_A": 7.9, "change_in_pairs_within_2.96_A_per_nm2": {"Al–Al": 18.1, "Al–Cu": -0.7, "Cu–Cu": 0.7}, "shortest_distances_A": {"Al–Al": {"here": 2.6, "in_the_bulk": 2.7}, "Al–Cu": {"here": 2.36, "in_the_bulk": 2.56}, "Cu–Cu": {"here": 2.36, "in_the_bulk": 2.4}}, "roomiest_hole's_distance_to_its_atoms_A": {"here": 2.13, "in_the_bulk": 1.85}}, "structure": {"repeat_in_the_plane_A": [[8.4873, 0.0, 0.0], [0.0, 17.5673, 0.0]], "lower_crystal": {"fills_the_heights_below_A": 0.0, "vectors_A": [[-8.4873, 0.0, 0.0], [0.0, -17.5673, 0.0], [4.2438, -6.4067, 0.5806]], "atoms_A": [["Cu", 4.246, 5.58, 0.29], ["Cu", 4.241, 7.233, -1.452], ["Al", 0.77, 6.305, 2.613], ["Al", 3.474, 4.856, -2.032], ["Al", 2.122, 4.194, 0.63], ["Al", 2.122, 6.966, -0.049]]}, "atoms_between_A": [["Al", 6.363, 10.571, 0.075], ["Cu", 4.243, 5.601, 0.249], ["Cu", 0.006, 5.597, 0.281], ["Al", 0.748, 14.345, 0.304], ["Al", 3.466, 14.351, 0.307], ["Al", 6.366, 0.541, 0.508], ["Al", 2.122, 4.219, 0.607], ["Cu", 4.239, 16.738, 0.867], ["Cu", 0.0, 16.736, 0.869], ["Al", 4.996, 7.956, 0.87], ["Al", 7.719, 7.951, 0.885], ["Al", 2.119, 11.691, 1.123], ["Al", 6.358, 15.356, 1.221], ["Al", 0.786, 1.568, 1.42], ["Al", 3.474, 1.552, 1.427], ["Cu", 0.001, 10.303, 1.456], ["Cu", 4.25, 10.304, 1.5], ["Al", 6.366, 5.351, 1.67], ["Al", 2.134, 8.918, 1.835], ["Cu", 4.249, 3.938, 1.995], ["Cu", -0.005, 3.959, 2.021], ["Al", 7.733, 12.678, 2.05], ["Al", 5.018, 12.69, 2.062], ["Al", 2.109, 16.498, 2.255], ["Al", 6.37, 2.566, 2.317], ["Al", 3.465, 6.294, 2.591], ["Cu", 4.241, 15.097, 2.617], ["Cu", 8.454, 15.078, 2.627], ["Al", 0.755, 6.295, 2.66], ["Al", 2.102, 13.737, 2.831], ["Al", 6.382, 10.078, 2.925], ["Al", 7.669, 17.497, 3.11], ["Al", 4.993, 17.454, 3.186], ["Cu", 0.011, 8.624, 3.215], ["Cu", 4.268, 8.63, 3.24], ["Al", 2.135, 3.689, 3.377], ["Al", 6.402, 7.266, 3.624], ["Cu", 0.003, 2.306, 3.712], ["Cu", 4.271, 2.236, 3.717], ["Al", 0.8, 11.014, 3.776], ["Al", 3.564, 10.979, 3.883], ["Al", 6.35, 14.842, 4.08], ["Al", 2.132, 0.904, 4.082], ["Al", 5.076, 4.633, 4.264], ["Cu", 4.273, 13.406, 4.349], ["Cu", 8.44, 13.358, 4.375], ["Al", 7.756, 4.658, 4.411], ["Al", 2.108, 8.303, 4.593], ["Al", 6.294, 12.056, 4.838], ["Al", 0.552, 15.813, 4.92], ["Al", 3.433, 15.766, 4.922], ["Cu", 4.255, 6.928, 4.945], ["Cu", 8.465, 6.975, 5.122], ["Al", 6.375, 2.088, 5.142], ["Al", 2.059, 5.523, 5.342], ["Al", 2.173, 12.904, 5.356], ["Cu", 8.442, 0.615, 5.368], ["Al", 7.756, 9.404, 5.43], ["Cu", 4.25, 0.594, 5.562], ["Al", 5.005, 9.274, 5.605], ["Al", 6.385, 17.013, 5.855], ["Al", 3.588, 2.95, 5.93], ["Al", 0.713, 2.841, 6.038], ["Cu", 2.028, 17.329, 6.357], ["Cu", 4.292, 11.546, 6.387], ["Al", 8.462, 11.897, 6.47], ["Al", 6.296, 6.682, 6.503], ["Al", 2.315, 10.035, 6.579], ["Cu", 4.269, 5.169, 6.595], ["Al", 4.311, 13.974, 6.857], ["Cu", 0.005, 5.211, 6.942], ["Al", 7.308, 14.858, 6.97], ["Al", 6.336, 3.982, 7.104], ["Al", 3.458, 7.356, 7.193], ["Al", 1.495, 15.0, 7.252], ["Al", 4.156, 16.522, 7.491], ["Al", 0.115, 7.766, 7.498], ["Cu", 2.187, 4.105, 7.526], ["Cu", 6.338, 12.737, 7.551], ["Cu", 2.122, 12.6, 7.696], ["Al", 6.598, 10.331, 7.752], ["Al", 0.004, 0.496, 7.815], ["Al", 5.509, 1.575, 7.944], ["Al", 2.781, 1.668, 8.172], ["Cu", 4.301, 9.434, 8.245], ["Cu", 6.405, 16.882, 8.524], ["Al", 0.051, 3.126, 8.622], ["Cu", 6.365, 8.079, 8.672], ["Al", 0.817, 10.567, 8.701], ["Cu", 2.078, 16.924, 8.768], ["Cu", 2.048, 8.423, 8.784], ["Al", 4.253, 11.869, 8.847], ["Al", 4.217, 4.662, 9.0], ["Al", 8.473, 13.272, 9.057], ["Al", 1.484, 5.924, 9.18], ["Al", 7.21, 5.824, 9.25], ["Al", 5.669, 14.552, 9.3], ["Al", 2.966, 14.546, 9.504], ["Al", 8.466, 15.901, 9.668], ["Cu", 6.312, 3.494, 9.67], ["Al", 4.209, 7.292, 9.811], ["Cu", 2.141, 3.516, 9.874], ["Cu", 6.398, 12.247, 9.986], ["Al", 4.246, 17.378, 10.075], ["Cu", 2.096, 12.27, 10.083], ["Al", 8.416, 8.577, 10.217], ["Al", 7.064, 1.113, 10.307], ["Al", 5.667, 9.865, 10.459], ["Al", 1.286, 1.114, 10.482], ["Al", 2.94, 9.919, 10.616], ["Al", 4.241, 2.42, 10.731], ["Cu", 6.355, 16.336, 10.974], ["Cu", 6.358, 7.535, 11.064], ["Cu", 2.101, 16.346, 11.081], ["Cu", 2.076, 7.578, 11.095], ["Al", 8.446, 11.2, 11.1], ["Al", 8.46, 3.902, 11.208], ["Al", 4.239, 12.705, 11.439], ["Al", 5.592, 5.176, 11.541], ["Al", 2.884, 5.22, 11.609], ["Al", 7.108, 13.969, 11.682], ["Al", 1.311, 13.975, 11.741], ["Al", 4.238, 15.311, 12.015], ["Al", 8.476, 6.449, 12.015], ["Cu", 6.353, 2.835, 12.069], ["Cu", 2.111, 2.841, 12.153], ["Cu", 6.325, 11.59, 12.283], ["Cu", 2.103, 11.601, 12.351], ["Al", 8.456, 16.741, 12.399], ["Al", 4.223, 7.97, 12.476], ["Al", 5.594, 0.485, 12.708], ["Al", 2.89, 0.483, 12.786], ["Al", 7.096, 9.232, 12.859], ["Al", 1.325, 9.242, 12.896], ["Al", 8.464, 1.783, 13.087], ["Al", 4.218, 10.537, 13.276], ["Cu", 6.339, 15.703, 13.334], ["Cu", 6.334, 6.879, 13.36], ["Cu", 2.107, 15.689, 13.385], ["Cu", 2.107, 6.885, 13.389], ["Al", 4.238, 3.246, 13.478], ["Al", 8.458, 12.052, 13.728], ["Al", 7.1, 4.537, 13.894], ["Al", 1.326, 4.545, 13.934], ["Al", 5.583, 13.331, 13.991], ["Al", 2.876, 13.325, 14.04], ["Al", 8.46, 14.659, 14.328], ["Al", 4.217, 5.813, 14.332], ["Cu", 6.342, 2.202, 14.421], ["Cu", 2.103, 2.208, 14.466], ["Cu", 6.341, 10.953, 14.594], ["Cu", 2.093, 10.956, 14.643], ["Al", 4.223, 16.105, 14.731], ["Al", 8.462, 7.32, 14.741], ["Al", 7.114, 17.411, 15.035], ["Al", 1.335, 17.408, 15.08], ["Al", 5.56, 8.607, 15.148], ["Al", 2.862, 8.609, 15.184], ["Al", 4.22, 1.147, 15.388], ["Al", 8.464, 9.895, 15.579], ["Cu", 6.34, 15.052, 15.67], ["Cu", 6.35, 6.266, 15.674], ["Cu", 2.087, 6.26, 15.704], ["Cu", 2.096, 15.042, 15.708]], "upper_crystal": {"fills_the_heights_above_A": 15.792, "vectors_A": [[-8.4873, 0.0, 0.0], [-4.2436, -8.7836, 0.0], [4.2443, 4.0691, 1.1566]], "atoms_A": [["Cu", 2.095, 6.263, 15.689], ["Cu", 2.097, 6.909, 13.376], ["Al", -1.375, 7.975, 17.424], ["Al", 1.324, 4.551, 13.955], ["Al", -0.025, 5.203, 16.64], ["Al", -0.026, 7.324, 14.738]]}}, "notes_on_the_results": {"doubts": ["In r²SCAN and PBEsol: a crystal's potential in the slab strays from its bulk's by over 0.15 eV somewhere, so the slab may be too short."]}, "run_times": ["r²SCAN relaxation of the bulk, in our DFT code (6 atoms): 52 s on 16 vCPUs (AMD EPYC).", "r²SCAN relaxation of the two strained crystals, in our DFT code (6 atoms): 32 s on one H100.", "search for the boundary's low forms, on the learned potentials NEP89, PET-MAD-XS and PET-MAD, 5 runs: 7,629 to 7,659 s each on 32 vCPUs (AMD EPYC, Intel Xeon).", "anneals by molecular dynamics, and relaxations with a learned potential, and not DFT, 3 runs (306 to 336 atoms): 253 to 581 s each on one shared H100.", "r²SCAN relaxation of a form of the boundary, in our DFT code, 14 runs (306 to 336 atoms): 32 to 51 s each on one H100.", "r²SCAN single points of the grains' perfect crystals, in our DFT code (6 atoms): 72 s on 16 vCPUs (Intel Xeon).", "r²SCAN single point of the bicrystal, in our DFT code, 2 runs (324 atoms): 121 to 129 s each on one H100.", "r²SCAN single points of the grains' perfect crystals, in our DFT code (6 atoms): 18 s on one H100.", "PBEsol relaxation of the bulk, in our DFT code (6 atoms): 36 s on 16 vCPUs (AMD EPYC).", "PBEsol single point of the bicrystal, in our DFT code (324 atoms): 68 s on one H100.", "PBEsol single points of the grains' perfect crystals, in our DFT code (6 atoms): 16 s on one H100.", "RPBE relaxation of the bulk, in our DFT code (6 atoms): 35 s on 16 vCPUs (AMD EPYC).", "RPBE single point of the bicrystal, in our DFT code (324 atoms): 69 s on one H100.", "RPBE single points of the grains' perfect crystals, in our DFT code (6 atoms): 14 s on one H100.", "r²SCAN transmission in our DFT code, 2 runs (475 atoms): 289 to 299 s each on one H100.", "PBEsol transmission in our DFT code (475 atoms): 229 s on one H100.", "LAK transmission in our DFT code (475 atoms): 808 s on one H100."]}